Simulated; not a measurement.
{"formula": "LaOs4As12", "space_group": "Im-3", "property": "electric field gradients and quadrupole couplings", "method": {"name": "r²SCAN", "program": "dft", "known_error": "These runs use's own PAW data, which differ from the ground state's."}, "notes": ["The gradients are for atoms at rest. Vzz is the tensor's principal value of largest size. A coupling is the size of eQVzz/h, for the isotope's tabulated quadrupole moment Q (Stone, IAEA, INDC(NDS)-0833, 2021).", "Spin–orbit coupling is left out, which can move the gradients at and beside Os. In our tests it moved some heavy elements' by next to nothing, and Bi's in Bi₂Se₃ by over half.", "We haven't compared a gradient at Os with measurement, so the known error doesn't cover it."], "caution": "Some of these results are doubtful; see the notes after them.", "values": {"sites": {"La": {"Vzz_1e21_V_per_m2": 0.0}, "Os": {"Vzz_1e21_V_per_m2": 13.4, "asymmetry": 0.0, "Vzz_axis": "along ⟨111⟩", "isotope": "189Os", "quadrupole_coupling_size_MHz": 279, "highest_NQR_line_MHz": 140}, "As": {"Vzz_1e21_V_per_m2": -15.0, "asymmetry": 0.44, "isotope": "75As", "quadrupole_coupling_size_MHz": 113, "highest_NQR_line_MHz": 58.1}}}, "structure": {"cell": {"a": 8.576}, "sites": [["La", "2a", 0, 0, 0], ["Os", "8c", 0.25, 0.25, 0.25], ["As", "24g", 0, 0.1493, 0.3489]], "relaxed_in": "r²SCAN", "starting_structure": "a calculated one from the Materials Project"}, "ground_state": {"method": "r²SCAN", "program": "dft", "energy_above_hull_meV_per_atom": 0, "magnetic_order": "none"}, "notes_on_the_results": {"notes": ["Among the atoms of Os, Vzz lies along 4 different directions.", "By Löwdin's projections in the DFT code, Os's d orbitals hold 7.19 electrons, and dxy + dx²−y² − (dxz + dyz)/2 − dz² is +0.04, with z along the axis of Vzz. These counts move charge from anions to cations, so they compare only between sites with like neighbours, and to about 0.03 electron. A positive imbalance makes Vzz more positive, but uneven p orbitals, which aren't counted, often outweigh it.", "At As, a coarser mesh of k-points may change the gradient by up to a quarter, or by 0.04 × 10²¹ V/m² where it is small.", "The remaining notes are on the crystal's structure and ground state.", "The ground state's Fermi level lies about 0.9 eV below a gap of about 0.5 eV, with 1 hole between them for every 17 atoms."]}, "run_times": {"this_property": ["r²SCAN single point with electric field gradients (17 atoms, 9×9×9 k-mesh): 73 s on 4 vCPUs (Intel Xeon).", "r²SCAN single point with electric field gradients on a coarser k-mesh as a check (17 atoms, 256 k-points): 58 s on 4 vCPUs (Intel Xeon).", "r²SCAN single point (17 atoms, 256 k-points): 25 s on 4 vCPUs (AMD EPYC).", "Together these used 10 vCPU-minutes."]}}